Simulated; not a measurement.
{"formula": "Ba3Si6O12N2", "space_group": "P-3", "property": "Raman spectrum", "method": {"name": "harmonic modes at Γ, from force constants, Born charges and Raman tensors by perturbation theory in r²SCAN, with Placzek's formula for a powder's areas at 532 nm and 300 K, off resonance", "program": "The DFT code, with our own scripts for the modes, their symmetries and their areas", "known_error": "In our tests on 40 insulators, half of 110 measured Raman lines were met within 1.4%, and nine in ten within 7%; the line of largest area was the one that is measured strongest in 8 of 10 crystals (whose spectra we took from memory), and no efficiency was set against a measured one."}, "notes": ["Strongest means of largest area. Widths aren't calculated, and a narrow line may stand taller.", "Only a few kinds of bond are examined in naming a mode's motion, so it may also stretch others.", "The remaining notes are on the crystal's structure and ground state.", "The gap in r²SCAN is typically 20 to 30% too narrow, by our tests."], "caution": "Some of these results are doubtful; see the notes after them.", "structure": {"cell": {"a": 7.521, "c": 6.487}, "sites": [["Ba", "1a", 0, 0, 0], ["Ba", "2d", "1/3", "2/3", 0.102], ["Si", "6g", 0.1713, 0.4068, 0.6103], ["O", "6g", 0.0154, 0.3178, 0.4101], ["O", "6g", 0.0615, 0.3607, 0.8283], ["N", "2d", "1/3", "2/3", 0.5647]], "relaxed_in": "r²SCAN", "starting_structure": "a calculated one from the Materials Project"}, "values": {"lines_allowed_by_symmetry": 22, "strongest_line_cm-1": 278, "strongest_line_percent_of_area": 21, "strongest_line_efficiency_1e-9_per_cm_per_sr": 29, "total_efficiency_1e-9_per_cm_per_sr": 140, "lines": [{"frequency_cm-1": 90, "symmetry": "Eg", "area_percent_of_strongest": 10, "kinetic_energy_and_motion": "Ba 99%"}, {"frequency_cm-1": 99, "symmetry": "Ag", "area_percent_of_strongest": 2, "kinetic_energy_and_motion": "Ba 97%"}, {"frequency_cm-1": 149, "symmetry": "Eg", "area_percent_of_strongest": 14, "kinetic_energy_and_motion": "O 71%, Si 23%"}, {"frequency_cm-1": 176, "symmetry": "Ag", "area_percent_of_strongest": 19, "kinetic_energy_and_motion": "O 60%, Si 39%"}, {"frequency_cm-1": 177, "symmetry": "Eg", "area_percent_of_strongest": 20, "kinetic_energy_and_motion": "O 72%, Si 27%"}, {"frequency_cm-1": 218, "symmetry": "Ag", "area_percent_of_strongest": 7, "kinetic_energy_and_motion": "O 49%, N 32%, Si 18%"}, {"frequency_cm-1": 246, "symmetry": "Ag", "area_percent_of_strongest": 22, "kinetic_energy_and_motion": "O 76%, Si 23%"}, {"frequency_cm-1": 278, "symmetry": "Eg", "area_percent_of_strongest": 100, "kinetic_energy_and_motion": "O 90%"}, {"frequency_cm-1": 318, "symmetry": "Eg", "area_percent_of_strongest": 21, "kinetic_energy_and_motion": "O 75%, Si 24%"}, {"frequency_cm-1": 335, "symmetry": "Ag", "area_percent_of_strongest": 23, "kinetic_energy_and_motion": "O 76%, Si 19%"}, {"frequency_cm-1": 409, "symmetry": "Ag", "area_percent_of_strongest": 5, "kinetic_energy_and_motion": "O 76%, Si 21%"}, {"frequency_cm-1": 429, "symmetry": "Eg", "area_percent_of_strongest": 14, "kinetic_energy_and_motion": "Si 50%, O 44%"}, {"frequency_cm-1": 471, "symmetry": "Eg", "area_percent_of_strongest": "<1", "kinetic_energy_and_motion": "O 66%, Si 33%"}, {"frequency_cm-1": 504, "symmetry": "Ag", "area_percent_of_strongest": 28, "kinetic_energy_and_motion": "O 74%, N 15%"}, {"frequency_cm-1": 568, "symmetry": "Ag", "area_percent_of_strongest": 98, "kinetic_energy_and_motion": "N 42%, O 36%, Si 21%"}, {"frequency_cm-1": 715, "symmetry": "Eg", "area_percent_of_strongest": 4, "kinetic_energy_and_motion": "Si 55%, O 40%; stretches Si–O"}, {"frequency_cm-1": 742, "symmetry": "Ag", "area_percent_of_strongest": 2, "kinetic_energy_and_motion": "Si 84%, O 16%"}, {"frequency_cm-1": 932, "symmetry": "Eg", "area_percent_of_strongest": 4, "kinetic_energy_and_motion": "N 53%, O 28%, Si 19%"}, {"frequency_cm-1": 950, "symmetry": "Ag", "area_percent_of_strongest": 1, "kinetic_energy_and_motion": "O 78%, Si 22%; stretches Si–O"}, {"frequency_cm-1": 985, "symmetry": "Eg", "area_percent_of_strongest": 2, "kinetic_energy_and_motion": "O 61%, Si 27%; stretches Si–O"}, {"frequency_cm-1": 1039, "symmetry": "Eg", "area_percent_of_strongest": 4, "kinetic_energy_and_motion": "O 53%, Si 33%; stretches Si–O"}, {"frequency_cm-1": 1054, "symmetry": "Ag", "area_percent_of_strongest": 77, "kinetic_energy_and_motion": "O 58%, Si 42%; stretches Si–O"}], "optical_modes_by_where_symmetry_allows_them": {"Raman": "11Ag + 11Eg", "infrared": "11Au + 11Eu"}, "mean_electronic_permittivity": 2.97}, "ground_state": {"method": "r²SCAN", "program": "dft", "energy_above_hull_meV_per_atom": 0, "magnetic_order": "none"}, "notes_on_the_results": {"notes": ["The line at 568 cm⁻¹ is 98% as strong as the strongest, so a small error could make them change places.", "For the three strongest lines, the sites with at least 15% of the kinetic energy are: O2 (73%) and O1 (17%) in the Eg line at 278 cm⁻¹; N (42%), Si (21%), O2 (19%) and O1 (18%) in the Ag line at 568 cm⁻¹; O2 (58%) and Si (42%) in the Ag line at 1054 cm⁻¹. An element's sites are numbered in the structure's order.", "A separate calculation of its harmonic spectrum, by frozen waves, found no imaginary mode at its own wavevectors."]}, "run_times": {"this_property": ["r²SCAN DFPT Γ-point phonons, permittivity and Born charges with their ground state (23 atoms, 36 k-points, further k-points of its own for the field's response): 37 s on 16 vCPUs (AMD EPYC).", "r²SCAN DFPT Raman tensors and χ⁽²⁾ with their ground state (23 atoms, 12 k-points, 36-point k-mesh for the density and further k-points of its own for the field's response): 55 s on 16 vCPUs (AMD EPYC).", "Together these used 25 vCPU-minutes."]}}